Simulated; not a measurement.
{"formula": "Mg4RhPtSi2", "space_group": "P-6m2", "property": "electric field gradients and quadrupole couplings", "method": {"name": "r²SCAN", "program": "dft", "known_error": "These runs use's own PAW data, which differ from the ground state's."}, "notes": ["The gradients are for atoms at rest. Vzz is the tensor's principal value of largest size. A coupling is the size of eQVzz/h, for the isotope's tabulated quadrupole moment Q (Stone, IAEA, INDC(NDS)-0833, 2021). A site's number counts its element's sites in the structure's order.", "Spin–orbit coupling is left out, which can move the gradients at and beside Pt. In our tests it moved some heavy elements' by next to nothing, and Bi's in Bi₂Se₃ by over half.", "We haven't compared a gradient at Pt with measurement, so the known error doesn't cover it."], "structure": {"cell": {"a": 4.221, "c": 8.682}, "sites": [["Mg", "2g", 0, 0, 0.3323], ["Mg", "2h", "1/3", "2/3", 0.161], ["Rh", "1a", 0, 0, 0], ["Pt", "1d", "1/3", "2/3", 0.5], ["Si", "1e", "2/3", "1/3", 0], ["Si", "1f", "2/3", "1/3", 0.5]], "relaxed_in": "r²SCAN", "starting_structure": "a calculated one from the Open Quantum Materials Database"}, "values": {"sites": {"Mg1": {"Vzz_1e21_V_per_m2": -0.5, "asymmetry": 0.0, "isotope": "25Mg", "quadrupole_coupling_size_MHz": 2.4, "highest_NQR_line_MHz": 0.719}, "Mg2": {"Vzz_1e21_V_per_m2": 0.59, "asymmetry": 0.0, "isotope": "25Mg", "quadrupole_coupling_size_MHz": 2.84, "highest_NQR_line_MHz": 0.852}, "Rh": {"Vzz_1e21_V_per_m2": 4.39, "asymmetry": 0.0}, "Pt": {"Vzz_1e21_V_per_m2": 16.6, "asymmetry": 0.0, "Vzz_axis": "along c"}, "Si1": {"Vzz_1e21_V_per_m2": 7.78, "asymmetry": 0.0}, "Si2": {"Vzz_1e21_V_per_m2": 6.64, "asymmetry": 0.0}}}, "ground_state": {"method": "r²SCAN", "program": "dft", "energy_above_hull_meV_per_atom": 0, "magnetic_order": "none"}, "notes_on_the_results": {"notes": ["By Löwdin's projections in the DFT code, Pt's d orbitals hold 9.20 electrons, and dxy + dx²−y² − (dxz + dyz)/2 − dz² is −0.06, with z along the axis of Vzz. These counts move charge from anions to cations, so they compare only between sites with like neighbours, and to about 0.03 electron. A positive imbalance makes Vzz more positive, but uneven p orbitals, which aren't counted, often outweigh it.", "The gradient at Pt is what is left of large parts that cancel.", "At Mg1, Mg2, Rh, Si1 and Si2, a coarser mesh of k-points may change the gradient by up to a quarter, or by 0.04 × 10²¹ V/m² where it is small."]}, "run_times": {"this_property": ["r²SCAN single point with electric field gradients (8 atoms, 3,610 k-points): 49 s on 4 vCPUs (Intel Xeon).", "r²SCAN single point with electric field gradients on a coarser k-mesh as a check (8 atoms, 1,800 k-points): 25 s on 4 vCPUs (Intel Xeon).", "r²SCAN single point (8 atoms, 864 k-points): 20 s on 4 vCPUs (AMD EPYC).", "Together these used 6.3 vCPU-minutes."]}}